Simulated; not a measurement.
{"formula": "MnSi", "space_group": "P2_1/c", "property": "relaxed structure and formation energy", "method": {"name": "r²SCAN", "program": "dft", "known_error": "On magnetic metals in our tests, it missed measured formation enthalpies by 0.08 eV per atom and volumes by 2% on average. Its competing phases and elements may have used any of our builds. Put on one zero, their energies agreed within 0.13 meV per atom in nine of ten, but about one magnetic run in fifty ended in another state."}, "notes": ["A learned potential took the relaxation's first steps, and DFT finished it. No distortion of lower symmetry was looked for, except any that an order of spins or orbitals brings, so the crystal may be unstable against one.", "The hull is built from a list of measured and predicted phases of these elements, in the same method. Most of those were relaxed by a learned potential and then loosely by DFT, which in a few left the potential's cell as it was.", "In our tests the cohesive energies of 22 transition metals missed by 0.4 eV per atom on average, and a compound carries its elements' errors in proportion.", "The states at the Fermi level are averaged over about 0.1 eV.", "The formation energy is relative to antiferromagnetic δ-Mn (lower in r²SCAN than its usual form) and diamond Si.", "r²SCAN can give a metal moments that are too large, or that the real one lacks, and can choose the wrong order."], "caution": "Some of these results are doubtful; see the notes after them.", "values": {"formation_energy_eV_per_atom": -0.239, "energy_above_hull_meV_per_atom": 92, "cohesive_energy_eV_per_atom": 4.19, "band_gap_eV": 0.0, "states_at_fermi_level_per_eV_per_atom": 0.46, "unenhanced_sommerfeld_coefficient_mJ_per_K2_per_mol_of_atoms": 1.08, "density_g_per_cm3": 5.88, "volume_Å3_per_atom": 11.72, "magnetic_order": "ferromagnetic", "kind_of_order_is_decided_in_this_method": false, "net_moment_μB_per_formula_unit": 1.93, "dimensions_of_bonding": 3, "is_polar": false, "nearest_neighbours_Å": {"Mn–Si": 2.37}, "neighbours": {"Mn": "7 Si at 2.37 to 2.56 Å and 6 Mn at 2.73 to 2.83 Å", "Si": "7 Mn at 2.37 to 2.56 Å and 6 Si (1 at 2.57, 4 at 2.82 and 1 at 2.86 Å)"}, "lowest_mixture_of_other_formulas": [{"formula": "Mn5Si3", "space_group": "P6_3/mcm", "share_of_atoms": 0.522, "formation_energy_eV_per_atom": -0.378, "structure_is_from": "the Materials Project"}, {"formula": "Mn4Si7", "space_group": "C2/m", "share_of_atoms": 0.478, "formation_energy_eV_per_atom": -0.258, "structure_is_from": "our own calculations"}], "energy_above_that_mixture_meV_per_atom": 82}, "measured": ["Measured on MnSi (B20, P213): Sommerfeld coefficient 18 mJ/(K²·mol of atoms) (helical magnetic state).", "Measured on MnSi (P213): Sommerfeld coefficient 18 mJ/(K²·mol of atoms).", "Measured on MnSi (P213): Sommerfeld coefficient 18.2 mJ/(K²·mol of atoms) (heat capacity).", "Measured on MnSi (P213): band gap 0 eV (a metal, no gap).", "Measured on MnSi (P213): density 5.82 g/cm³.", "Measured on MnSi (P213): density 5.826 g/cm³ (X-ray).", "Measured on MnSi (P213): formation enthalpy -58.8 kJ/mol (298 K).", "Measured on MnSi (P213): formation enthalpy -60.7 kJ/mol, or -0.315 eV/atom (298 K).", "Measured on MnSi (phase not stated): saturation moment per atom 0.2 μB (spontaneous moment from magnetization).", "Measured on MnSi (cubic B20, P213): saturation moment per atom 0.2 μB (single crystal, SQUID magnetometry).", "Measured on MnSi (P213): volume 11.82 Å³/atom (diffraction).", "Measured on MnSi (P213): volume 11.84 Å³/atom (diffraction)."], "structure": {"cell": {"a": 4.489, "b": 4.508, "c": 5.3, "beta": 119.09}, "sites": [["Mn", "4e", 0.1854, 0.1407, 0.3941], ["Si", "4e", 0.3197, 0.6435, 0.5876]], "relaxed_in": "r²SCAN", "before_relaxation": {"source": "a calculated one from the Alexandria database", "space_group": "P2_1/c", "cell": {"a": 4.447, "b": 4.458, "c": 5.207, "beta": 117.26}, "sites": [["Mn", "4e", 0.179, 0.1439, 0.391], ["Si", "4e", 0.3212, 0.6477, 0.5863]]}}, "notes_on_the_results": {"notes": ["The crystal lies 92 meV per atom above another structure of this formula, a measured one (COD 9013972) in space group P2_13. That structure has a formation energy of −0.332 eV per atom and 11.8 Å³ per atom, and is listed with 8 atoms in its primitive cell. On its own mesh of k-points, that structure's gap is zero in r²SCAN.", "The magnetic order is undecided, since the lowest states are too close to rank with confidence."]}, "run_times": {"relaxation_and_ground_state": ["The learned potential PET-OMat, first guess at the structure, which DFT may not use (8 atoms): 9 s on 4 vCPUs (AMD EPYC).", "r²SCAN single point, 11 runs (8 atoms): from 8 s (336 k-points, light settings) to 21 s (336 k-points, spin-polarised, light settings) on 4 vCPUs (AMD EPYC), summing to 2.6 min.", "r²SCAN single point, 19 runs (spin-polarised): from 6 s (16 atoms, 168 k-points, light settings) to 28 s (16 atoms, 528 k-points) on 16 vCPUs (AMD EPYC), summing to 3.8 min.", "r²SCAN relaxation, 7 runs (spin-polarised): from 15 s (8 atoms, 420 k-points, 8 steps) to 61 s (16 atoms, 240 k-points, 8 steps) on 16 vCPUs (AMD EPYC), summing to 3.5 min.", "r²SCAN single point with band energies (8 atoms, 990 k-points, bands at 634 k-points, spin-polarised): 22 s on 16 vCPUs (AMD EPYC).", "Together these used 2.2 vCPU-hours."]}}